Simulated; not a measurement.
{"material": "amorphous SiO₂/largely crystalline HfO₂ with an oxide layer of 75% Yb and 25% Be", "family": "dipole layers between amorphous silica and largely crystalline hafnia", "design": {"dopant": "Be", "codopant": "Yb", "share": 75}, "added_cations_1e14_per_cm2": {"Be": 1.81, "Yb": 5.44}, "method": "Learned potentials made this structure. NEP89 quenched the two films, and PET-MAD relaxed them, and then, with every mass set to 25 u, melted the middle of the stack at 5000 K, held it at 3200 K for 4.5 ps, cooled it to 1400 K in 9 ps and then to 100 K, and relaxed it. r²SCAN in VASP at 420 eV (PAW, Γ point, dipole correction) then relaxed it for up to 12 steps, towards 0.12 eV/Å. Atoms tagged 0 stayed where the potentials put them, and those tagged 2 moved as one body. A threshold shift is the vacuum step of a blank, which is the same stack with a layer of HfO₂, less this stack's. The learned potential is poor for open 4f shells, so it melted Lu in place of Yb, and only the DFT relaxation tells the two apart. There Yb is trivalent, with its 4f electrons held in the core, so their levels are left out of the gap. Our DFT code has no PAW file of Eu, Gd or Yb with 4f in the core, so VASP calculated these cells. The undoped ones are our DFT code's.", "check_against_measurements": "This method missed its check: for six elements, differences between mean shifts were 0.32 V off, where 0.25 was allowed and predicting no change gives 0.44. That supports a large change's direction, and not its size. The other quantities are unchecked. No measured shift was compared for Be. No measured shift was compared for Yb.", "limits": "There is no silicon channel, gate metal or fixed charge, and the layer was put at the interface by hand. The potentials have no explicit long-range electrostatics. PET-MAD's energies favour large dipoles more than r²SCAN's do, so it probably exaggerates differences between layers. The slab's free faces can set its gap. The melt's height is fixed by an assumed volume for each oxide, which the added thickness mostly repeats.", "note": "This is one small glass. Its step scatters from glass to glass by 0.6 to 1.2 V, depending on the layer, so only the mean of many is a prediction. A state's shares are of its weight inside VASP's PAW spheres, and another division would give other shares.", "zero_of_the_shifts": "The blank only adds HfO₂ to HfO₂, which should shift nothing, yet its vacuum step lies 0.26 ± 0.05 V from that of the stack with no layer, for an unknown cause. So the zero of these shifts is unsure by about that much, and those from the blank were mostly more negative than the measured ones.", "threshold_shift_of_all_cells_V": {"mean": -0.31, "standard_error": 0.082, "cells": 125, "mean_from_the_stack_with_no_layer": -0.051}, "r2SCAN": {"vacuum_step_hafnia_less_silica_eV": -1.359, "slab_gap_eV": 4.021, "highest_filled_state_shares": {"O": 0.94, "Si": 0.01, "Hf": 0.0, "Yb": 0.04, "Be": 0.0}, "lowest_empty_state_shares": {"O": 0.14, "Si": 0.0, "Hf": 0.85, "Yb": 0.01, "Be": 0.0}, "threshold_shift_V": -0.47, "largest_force_left_eV_per_angstrom": 0.11, "dopants": {"Be": {"effective_coordination_number": 2.92, "oxygen_bond_angstrom": 1.533, "share_of_its_oxygens_on_Si": 0.5, "share_of_its_oxygens_on_Hf": 0.5}, "Yb": {"effective_coordination_number": 5.85, "oxygen_bond_angstrom": 2.234, "share_of_its_oxygens_on_Si": 0.5, "share_of_its_oxygens_on_Hf": 0.69}}, "Si_O_Si_bridges": 40, "oxygens_on_one_Si": 16, "O_O_bonds": 0}, "structure_from_the_learned_potentials": {"cell_angstrom": [10.5, 10.5, 29.0], "elements": "O O Si O O Si O O O O Si Si O Si O O Si Si Si O Si O O O Si Si O O O O Si Si O O O O Si O O O O O Si O Si Si O Si O O O O Si O O O O O O O O Si O Si Si Si O O Si O O O O O Hf O O O O O O Hf Hf Hf Hf O Hf Hf O O O O O O O Hf O Hf O O O O O O Hf O Hf Hf O O Hf O Hf O O O O O Hf Hf Hf O O Hf O O O Hf O O O Hf Hf O O Hf O O O O Hf Hf O O Yb Yb O O O O O O Be Yb O O O O Yb Be Yb O Yb", "tags": "1001110011011110011100101001010001101000000101000011000101100111111101012112212121111221111122222121122112221122212211111111222211122122121122221111111111111111111", "positions_angstrom": [[9.838, 0.707, 14.536], [4.109, 6.675, 7.607], [1.584, 4.051, 8.13], [6.961, 4.412, 11.157], [5.356, 6.329, 11.57], [10.31, 6.703, 11.343], [2.352, 7.379, 5.854], [8.678, 5.124, 7.747], [2.971, 1.825, 10.246], [8.806, 3.227, 9.81], [1.629, 8.667, 6.574], [10.095, 9.872, 13.668], [9.168, 10.285, 12.346], [1.347, 8.825, 9.736], [6.319, 0.88, 12.589], [1.655, 8.47, 8.201], [7.398, 9.168, 8.663], [2.176, 2.858, 13.909], [7.794, 5.208, 17.103], [0.289, 6.239, 12.809], [3.836, 0.393, 6.432], [2.869, 3.189, 7.662], [6.258, 7.35, 14.114], [0.127, 3.354, 7.966], [5.297, 7.444, 12.745], [7.943, 5.652, 6.383], [7.91, 9.407, 5.563], [0.008, 9.708, 10.056], [6.96, 10.434, 7.743], [1.091, 7.402, 10.544], [5.672, 6.67, 8.027], [6.789, 10.482, 6.122], [5.194, 10.15, 5.882], [2.623, 9.77, 10.071], [2.442, 3.302, 12.358], [5.534, 3.272, 6.788], [9.184, 9.421, 10.961], [0.074, 8.82, 6.086], [6.182, 8.06, 8.723], [6.534, 6.389, 6.696], [7.602, 4.289, 5.511], [2.514, 9.981, 6.18], [3.943, 3.288, 6.433], [5.05, 0.206, 10.361], [9.007, 8.393, 6.289], [5.266, 10.368, 11.956], [3.984, 0.674, 8.038], [2.973, 6.073, 6.601], [8.116, 2.613, 7.414], [3.692, 1.853, 5.678], [8.856, 3.538, 12.594], [1.863, 4.154, 9.78], [9.042, 3.619, 8.262], [3.614, 4.779, 5.779], [7.008, 1.477, 5.478], [5.764, 8.813, 12.039], [8.846, 6.849, 5.736], [9.494, 5.442, 10.745], [8.714, 3.057, 15.302], [8.65, 8.45, 7.888], [5.913, 5.393, 8.995], [3.649, 0.482, 9.63], [6.183, 1.795, 15.26], [8.556, 4.145, 11.124], [2.903, 3.355, 10.766], [5.62, 5.071, 10.591], [9.737, 8.5, 14.469], [4.355, 4.069, 10.694], [7.038, 2.917, 6.248], [7.864, 9.71, 10.097], [1.665, 5.462, 7.352], [0.666, 3.146, 14.393], [0.553, 6.068, 23.516], [9.193, 7.88, 11.433], [3.032, 4.217, 19.477], [8.193, 7.81, 21.507], [5.473, 0.814, 21.702], [7.292, 6.256, 18.331], [8.238, 2.558, 23.461], [0.996, 5.841, 15.3], [0.548, 2.569, 23.521], [5.427, 9.723, 18.123], [0.148, 9.524, 17.969], [7.85, 8.117, 15.5], [2.714, 8.103, 19.342], [0.546, 9.571, 23.522], [6.945, 4.309, 23.088], [8.392, 7.669, 19.265], [9.33, 2.451, 19.842], [1.126, 0.399, 16.768], [4.063, 8.158, 17.892], [2.34, 1.211, 14.107], [8.193, 4.307, 21.503], [8.238, 9.555, 23.467], [5.472, 4.314, 21.698], [1.695, 7.82, 23.093], [0.223, 0.816, 21.705], [2.894, 0.28, 15.858], [2.943, 7.826, 21.506], [4.181, 2.53, 19.907], [3.723, 0.986, 17.654], [8.193, 0.806, 21.509], [5.472, 7.817, 21.7], [8.363, 5.985, 15.773], [2.208, 4.774, 16.433], [0.221, 7.819, 21.706], [4.357, 2.565, 21.988], [6.944, 7.81, 23.092], [9.268, 0.786, 17.634], [6.258, 8.06, 16.785], [1.693, 0.819, 23.096], [8.242, 6.054, 23.462], [9.608, 2.564, 21.99], [6.459, 1.129, 18.316], [5.796, 2.562, 23.516], [2.989, 9.571, 23.466], [9.617, 6.055, 19.82], [1.611, 9.924, 19.413], [10.341, 4.116, 19.018], [2.742, 1.088, 19.458], [10.109, 1.983, 16.149], [9.014, 8.329, 17.401], [2.536, 8.939, 15.412], [8.19, 0.774, 19.322], [2.944, 4.317, 21.502], [2.994, 6.069, 23.457], [2.991, 2.572, 23.464], [9.61, 6.063, 21.99], [1.122, 9.588, 13.104], [1.564, 2.728, 19.529], [3.963, 6.124, 19.749], [9.606, 9.566, 21.993], [6.942, 0.809, 23.093], [6.986, 9.247, 19.256], [5.8, 6.063, 23.512], [4.361, 6.066, 21.984], [6.361, 4.507, 16.854], [0.222, 4.314, 21.704], [3.672, 6.181, 16.192], [9.474, 9.56, 19.751], [1.698, 4.317, 23.091], [4.356, 9.566, 21.991], [5.795, 9.562, 23.519], [2.944, 0.823, 21.509], [4.495, 7.964, 15.44], [5.448, 2.589, 17.037], [3.926, 4.097, 17.705], [8.846, 4.216, 17.77], [3.815, 10.339, 12.664], [3.104, 3.45, 15.108], [1.57, 5.2, 18.521], [0.693, 3.364, 17.101], [6.133, 0.28, 15.287], [1.604, 7.478, 14.037], [3.779, 7.42, 13.41], [4.158, 9.744, 19.813], [7.392, 9.968, 14.992], [1.221, 7.87, 18.104], [9.759, 4.758, 14.31], [2.404, 0.004, 13.027], [5.078, 6.097, 17.819], [4.894, 10.11, 15.972], [7.849, 1.685, 13.754]]}, "structure_after_r2SCAN": {"cell_angstrom": [10.5, 10.5, 29.0], "elements": "O O Si O O Si O O O O Si Si O Si O O Si Si Si O Si O O O Si Si O O O O Si Si O O O O Si O O O O O Si O Si Si O Si O O O O Si O O O O O O O O Si O Si Si Si O O Si O O O O O Hf O O O O O O Hf Hf Hf Hf O Hf Hf O O O O O O O Hf O Hf O O O O O O Hf O Hf Hf O O Hf O Hf O O O O O Hf Hf Hf O O Hf O O O Hf O O O Hf Hf O O Hf O O O O Hf Hf O O Yb Yb O O O O O O Be Yb O O O O Yb Be Yb O Yb", "tags": "1001110011011110011100101001010001101000000101000011000101100111111101012112212121111221111122222121122112221122212211111111222211122122121122221111111111111111111", "positions_angstrom": [[10.154, 0.94, 14.368], [4.109, 6.675, 7.607], [1.584, 4.051, 8.13], [7.072, 4.509, 11.179], [5.446, 6.403, 11.504], [10.389, 6.82, 11.312], [2.352, 7.379, 5.854], [8.678, 5.124, 7.747], [2.999, 1.876, 10.248], [8.853, 3.287, 9.825], [1.629, 8.667, 6.574], [10.371, 10.103, 13.503], [9.351, 10.451, 12.239], [1.426, 8.904, 9.72], [6.611, 0.967, 12.464], [1.655, 8.47, 8.201], [7.398, 9.168, 8.663], [2.389, 3.05, 13.807], [8.129, 5.476, 16.956], [0.388, 6.393, 12.777], [3.836, 0.393, 6.432], [2.869, 3.189, 7.662], [6.478, 7.573, 13.947], [0.127, 3.354, 7.966], [5.475, 7.587, 12.607], [7.943, 5.652, 6.383], [7.91, 9.407, 5.563], [0.082, 9.794, 9.968], [6.96, 10.434, 7.743], [1.186, 7.506, 10.557], [5.672, 6.67, 8.027], [6.789, 10.482, 6.122], [5.194, 10.15, 5.882], [2.727, 9.807, 10.068], [2.544, 3.503, 12.27], [5.534, 3.272, 6.788], [9.267, 9.531, 10.891], [0.074, 8.82, 6.086], [6.182, 8.06, 8.723], [6.534, 6.389, 6.696], [7.602, 4.289, 5.511], [2.514, 9.981, 6.18], [3.943, 3.288, 6.433], [5.155, 0.374, 10.306], [9.007, 8.393, 6.289], [5.501, 10.499, 11.865], [3.984, 0.674, 8.038], [2.973, 6.073, 6.601], [8.116, 2.613, 7.414], [3.692, 1.853, 5.678], [9.056, 3.704, 12.556], [1.915, 4.215, 9.752], [9.042, 3.619, 8.262], [3.614, 4.779, 5.779], [7.008, 1.477, 5.478], [5.923, 8.919, 11.822], [8.846, 6.849, 5.736], [9.587, 5.565, 10.68], [8.979, 3.219, 15.228], [8.65, 8.45, 7.888], [5.913, 5.393, 8.995], [3.714, 0.549, 9.631], [6.436, 2.01, 15.063], [8.667, 4.27, 11.098], [2.988, 3.43, 10.703], [5.706, 5.104, 10.59], [10.061, 8.733, 14.336], [4.467, 4.075, 10.659], [7.038, 2.917, 6.248], [7.92, 9.768, 10.058], [1.665, 5.462, 7.352], [0.897, 3.349, 14.313], [0.976, 6.336, 23.252], [9.277, 8.0, 11.406], [3.424, 4.47, 19.24], [8.616, 8.077, 21.243], [5.896, 1.082, 21.438], [7.64, 6.548, 18.154], [8.661, 2.825, 23.197], [1.281, 6.044, 15.159], [0.971, 2.836, 23.257], [5.82, 9.967, 17.9], [0.538, 9.79, 17.749], [8.179, 8.368, 15.353], [3.086, 8.382, 19.106], [0.969, 9.839, 23.258], [7.368, 4.577, 22.824], [8.793, 7.936, 19.04], [9.738, 2.695, 19.594], [1.51, 0.694, 16.597], [4.409, 8.433, 17.659], [2.556, 1.414, 13.948], [8.616, 4.574, 21.239], [8.661, 9.822, 23.203], [5.896, 4.582, 21.434], [2.118, 8.087, 22.829], [0.646, 1.084, 21.441], [3.246, 0.532, 15.652], [3.366, 8.093, 21.242], [4.589, 2.794, 19.652], [4.1, 1.264, 17.419], [8.616, 1.074, 21.245], [5.896, 8.085, 21.436], [8.658, 6.245, 15.603], [2.534, 5.027, 16.273], [0.644, 8.086, 21.442], [4.78, 2.832, 21.724], [7.367, 8.077, 22.827], [9.634, 0.979, 17.432], [6.589, 8.306, 16.596], [2.116, 1.087, 22.832], [8.666, 6.321, 23.198], [10.032, 2.831, 21.726], [6.844, 1.355, 18.073], [6.22, 2.83, 23.252], [3.412, 9.838, 23.202], [10.015, 6.345, 19.59], [2.021, 10.19, 19.161], [10.727, 4.366, 18.808], [3.142, 1.357, 19.214], [10.447, 2.206, 15.983], [9.386, 8.59, 17.175], [2.8, 9.21, 15.213], [8.562, 1.005, 19.089], [3.367, 4.585, 21.238], [3.417, 6.337, 23.193], [3.414, 2.84, 23.2], [10.034, 6.331, 21.725], [1.369, 9.801, 12.892], [1.98, 2.983, 19.31], [4.377, 6.37, 19.517], [10.03, 9.834, 21.729], [7.365, 1.077, 22.829], [7.393, 9.518, 19.017], [6.223, 6.33, 23.248], [4.784, 6.334, 21.72], [6.709, 4.756, 16.709], [0.646, 4.582, 21.44], [3.961, 6.429, 16.03], [9.883, 9.814, 19.521], [2.121, 4.584, 22.827], [4.779, 9.834, 21.727], [6.218, 9.83, 23.255], [3.367, 1.091, 21.245], [4.754, 8.209, 15.263], [5.792, 2.832, 16.858], [4.278, 4.352, 17.47], [9.214, 4.531, 17.613], [4.108, 10.496, 12.692], [3.359, 3.642, 14.965], [1.952, 5.458, 18.326], [1.0, 3.618, 16.943], [6.411, 0.494, 15.07], [1.804, 7.702, 13.917], [3.965, 7.609, 13.287], [4.568, 10.006, 19.573], [7.706, 10.208, 14.843], [1.586, 8.127, 17.896], [9.998, 4.954, 14.251], [2.663, 0.174, 12.908], [5.435, 6.357, 17.604], [5.204, 10.32, 15.763], [8.118, 1.862, 13.635]]}, "run_times": ["melt and quench of 2 cells with the learned potential PET-MAD, 64 runs (163 atoms): 3,358 to 9,322 s each on 4 vCPUs (AMD EPYC).", "r²SCAN relaxation in VASP, 128 runs (163 atoms): 1,114 to 22,033 s each on 16 vCPUs (AMD EPYC, Intel Xeon).", "HSE06 single point in VASP, 4 runs (163 atoms): 1,211 to 2,397 s each on 16 vCPUs (AMD EPYC, Intel Xeon)."]}